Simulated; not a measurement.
{"formula": "FeAlO2Cl2", "space_group": "Pmm2", "property": "effective masses", "method": {"name": "r²SCAN+U+rVV10 without spin–orbit coupling or phonons, as the bare bands' conductivity masses, averaged over each edge's carriers at 300 K", "program": "The DFT code and BoltzTraP2 26.3.1", "known_error": "We have no test on magnets, whose masses depend strongly on the functional and the U."}, "notes": ["The layers lie in the ab plane.", "A carrier's mass is the harmonic mean over directions.", "The distance to the next band is the least at one k-point, among the states within 0.1 eV of the edge.", "The moments are held in their order, which a real crystal may have lost at 300 K. Another order, even of nearly the same energy, can halve or double a heavy mass.", "Values are capped at 50 mₑ. A heavier mass is only rough, and the interpolation's noise can make it far too light.", "These masses can depend strongly on the U, and with the same U two codes differed by a quarter in one of our tests. Real carriers in such a crystal may hop as small polarons, which are left out.", "The remaining notes are on the crystal's structure and ground state.", "In our tests on oxides, the gap in r²SCAN with a U missed measured ones by 0.5 eV on average, and was about as often too wide as too narrow.", "r²SCAN+U+rVV10 can choose the wrong magnetic order, or give one to a crystal that really has none."], "values": {"electron_mass_mₑ": 2.7, "electron_masses_by_direction_mₑ": {"along a": 0.9, "along c": "over 50", "along b": "over 50"}, "electron_mass_within_layers_mₑ": 1.8, "electron_density_of_states_mass_mₑ": 8.4, "effective_density_of_conduction_states_at_300_K_per_cm3": 6.1e+20, "distance_to_the_next_conduction_band_of_its_spin_eV": 0.47, "hole_mass_mₑ": 1.4, "hole_masses_by_direction_mₑ": {"along a": 0.48, "along c": 16, "along b": "over 50"}, "hole_mass_within_layers_mₑ": 0.95, "hole_density_of_states_mass_mₑ": 4.4, "effective_density_of_valence_states_at_300_K_per_cm3": 2.3e+20, "distance_to_the_next_valence_band_of_its_spin_eV": 0.31}, "structure": {"cell": {"a": 3.21, "b": 3.688, "c": 7.879}, "sites": [["Fe", "1a", 0, 0, 0], ["Al", "1d", 0.5, 0.5, 0.2228], ["O", "1b", 0, 0.5, 0.0748], ["O", "1c", 0.5, 0, 0.1713], ["Cl", "1b", 0, 0.5, 0.4344], ["Cl", "1c", 0.5, 0, 0.7807]], "relaxed_in": "r²SCAN+U+rVV10 (U = 2.5 eV on Fe)", "starting_structure": "a calculated one from the Open Quantum Materials Database"}, "ground_state": {"method": "r²SCAN+U+rVV10", "program": "dft", "energy_above_hull_meV_per_atom": 90, "magnetic_order": "antiferromagnetic"}, "notes_on_the_results": {"notes": ["Electrons: 0.90 mₑ along a, 790 along c and 1500 along b, with a harmonic mean of 2.71. Within the layers the mass runs from 0.90 mₑ along a to 1500 along b, with a harmonic mean of 1.81, or 1.78 with the heavier counted as 50. Their density-of-states mass, with all bands and valleys, is 8.43 mₑ. At the edge's own wavevector, the next band of its spin lies 0.60 eV higher. Among the states within 0.1 eV of the edge, that vertical distance falls to about 0.47 eV.", "Holes: 0.48 mₑ along a, 15.6 along c and 180 along b, with a harmonic mean of 1.38. Within the layers the mass runs from 0.48 mₑ along a to 180 along b, with a harmonic mean of 0.95, or 0.94 with the heavier counted as 50. Their density-of-states mass, with all bands and valleys, is 4.40 mₑ. At the edge's own wavevector, the next band of its spin lies 0.69 eV lower. Among the states within 0.1 eV of the edge, that vertical distance falls to about 0.31 eV.", "The magnetic cell is twice as large as the crystal's primitive cell. That folds the bands, so the next band can be the same one, brought from another wavevector."]}, "run_times": {"this_property": ["r²SCAN+U+rVV10 single point with band energies, 7 runs (12 atoms, 216 k-points, spin-polarised): from 12 s (bands at 1 k-point) to 44 s (bands at 223 k-points) on 16 vCPUs (Intel Xeon), summing to 3.8 min.", "BoltzTraP2, band interpolation and Boltzmann transport (12 atoms, 8 bands, 645 irreducible k-points): 24 s on 4 vCPUs (Intel Xeon).", "Together these used 62 vCPU-minutes."]}}